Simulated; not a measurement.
{"formula": "Cu2GaBS4", "space_group": "I-4", "property": "point defect", "of": {"defect": "S on B's site"}, "method": {"name": "r²SCAN supercell at one k-point, searched from several starting structures in PBEsol, corrected for its size, and set against HSE06's band edges", "program": "VASP 6.6.1, with our DFT code for the band edges and the permittivity, and pydefect 0.10.1 for the correction", "known_error": "This sort of defect wasn't checked systematically, but donors' levels deeper than 0.1 eV were 0.4 eV from measured ones on average, and anion vacancies' 0.6 eV; formation energies were 0.5 eV off for Schottky and Frenkel pairs, nearly all in halides, and a like calculation of neutral oxygen vacancies was 0.8 eV off."}, "notes": ["Charges from +3 to −3 were calculated, in a supercell of 48 atoms whose images lie 9.5 Å apart. There, at one mean-value k-point, away from Γ, VASP relaxed 28 defect structures with PBEsol, and then, with r²SCAN, the best at each charge that the defect held. A relaxation stops, often at its first step in the second functional, once it is predicted to gain under 4 meV more in the first or 8 meV in the second, and that gain is counted. One that runs out of steps may have up to 50 meV left. The size correction (after Kumagai and Oba) uses a static permittivity of 9.4 to 9.7 by axis.", "The remaining notes are on the crystal's structure and ground state.", "r²SCAN puts Cu's and Ag's filled d levels too high, so such a compound's gap is typically 0.6 to 1.1 eV too narrow, and can close."], "caution": "Some of these results are doubtful; see the notes after them.", "structure": {"cell": {"a": 5.138, "c": 9.851}, "sites": [["Cu", "2a", 0, 0, 0], ["Cu", "2c", 0, 0.5, 0.25], ["Ga", "2b", 0, 0, 0.5], ["B", "2d", 0, 0.5, 0.75], ["S", "8g", 0.2185, 0.2778, 0.8627]], "relaxed_in": "r²SCAN", "starting_structure": "a calculated one from the Open Quantum Materials Database"}, "values": {"host_band_gap_eV": 3.08, "stable_charges": [1, 0, -1, -2, -3], "transition_levels": [{"charges": "+1/0", "above_valence_band_eV": 0.56, "below_conduction_band_eV": 2.52}, {"charges": "0/-1", "above_valence_band_eV": 1.26, "below_conduction_band_eV": 1.82}, {"charges": "-1/-2", "above_valence_band_eV": 1.55, "below_conduction_band_eV": 1.53}, {"charges": "-2/-3", "above_valence_band_eV": 2.13, "below_conduction_band_eV": 0.95}], "formation_energy_with_fermi_level_at_valence_band_top_eV": {"+2": 3.58, "+1": 3.07, "0": 3.63, "-1": 4.9, "-2": 6.45, "-3": 8.58}, "formation_energy_with_fermi_level_in_mid_gap_eV": 3.36, "growth_for_these_energies": {"favours_the_defect": "most", "chemical_potentials_from_elements_at_0_K_eV": {"S": -0.36, "B": -0.71}, "in_equilibrium_with": ["the phases into which the crystal would decompose, in its place", "solid CuBS₂ from the Materials Project", "solid B₂S₃ from our own calculations", "solid Cu₃BS₄ from Alexandria"]}, "opposite_growth": {"chemical_potentials_from_elements_at_0_K_eV": {"S": -0.74, "B": -0.3}, "in_equilibrium_with": ["the phases into which the crystal would decompose, in its place", "elemental Cu", "solid CuBS₂ from the Materials Project", "solid CuB₄S₂ from our own calculations"], "adds_to_formation_energy_eV": 0.79}, "unpaired_electrons": {"+1": 0, "0": 1, "-1": 0, "-2": 1, "-3": 0}, "capture_of_a_carrier": {"charge_before": -2, "captures": "hole", "zero_phonon_line_eV": 1.55, "relaxation_energy_eV": 0.13, "mean_phonon_energy_meV": null, "huang_rhys_factor": null, "classical_barrier_to_nonradiative_capture_eV": null, "emission_peak_if_radiative_eV": 1.42, "emission_width_at_300_K_eV": 0.2}}, "ground_state": {"method": "r²SCAN", "program": "our DFT code", "energy_above_hull_meV_per_atom": 9, "magnetic_order": "none"}, "notes_on_the_results": {"notes": ["Aligned by the mean electrostatic potential, HSE06's valence-band top lies 0.71 eV below r²SCAN's, and its conduction-band bottom 0.16 eV above r²SCAN's, whose gap is 2.20 eV with the supercell's settings. Unless it is said below, a deep level stays put while those edges move, so its depth changes by that edge's shift.", "At a charge of +1, it has 3 S at 2.18 to 2.24 Å, where B had 4 S at 1.95 Å (of which 1 S is now 3.02 Å away), and lies 1.0 Å off the site. At a charge of 0, with one unpaired electron and 68% of the atoms' spin on three S and three Cu, it has 3 S at 2.15 to 2.38 Å, where B had 4 S at 1.95 Å (of which 1 S is now 2.92 Å away), and lies 0.8 Å off the site. At a charge of −1, it has 3 S at 2.19 to 2.41 Å, where B had 4 S at 1.95 Å (of which 1 S is now 3.01 Å away), and lies 0.9 Å off the site. At a charge of −2, with one unpaired electron and 69% of the atoms' spin on two Cu and two S, it has 2 S at 2.15 to 2.55 Å, 1 Ga at 2.33 Å and 1 Cu at 2.40 Å, where B had 4 S at 1.95 Å (of which 2 S are now 3.03 to 3.09 Å away), and lies 1.4 Å off the site, and one S atom has moved 1.3 Å away from the defect's site. At a charge of −3, it has 2 S at 2.23 to 2.55 Å, 1 Ga at 2.30 Å and 1 Cu at 2.35 Å, where B had 4 S at 1.95 Å (of which 2 S are now 3.11 to 3.21 Å away), and lies 1.6 Å off the site, and one S atom has moved 1.5 Å away from the defect's site.", "These energies put the crystal 9 meV per atom above its competing phases of other formulas, which is within the functional's error, so it is taken as level with them, which narrows the chemical potentials' range or fixes them.", "At a charge of −2 the defect can capture a hole from the valence-band top, which frees 1.55 eV. The atoms then move, by 9.1 amu^½ Å in mass-weighted distance, and give 0.13 eV to phonons, so the emission peaks at 1.42 eV. Of that relaxation, 0.07 eV is the correction for the cell's size, mostly for the ions' polarisation beyond it. The motion and its forces are only those within the cell. They relax too little within the cell for the phonons' energy to be told from noise, but by a classical estimate the band is 0.20 eV wide at half its height at 300 K. As it came, that energy is 37 meV, for a Huang–Rhys factor of 3.6, which is only for information. The two states' parabolas cross 3.8 eV up, which is the classical barrier to capture without light. Any error in HSE06's gap passes into these energies. With so little relaxation the barrier can't be told from noise either. In our tests in GaN, this method's emission peaks were 0.15 to 0.9 eV too low.", "These further numbers aren't settled. At a charge of 0 the search for a trapped hole found one that is bound by 0.86 eV, but only 17% of it lies on its leading atom. The distortion that traps the hole costs 0.12 eV, so that its light would peak at 2.10 eV.", "With the Fermi level less than 0.22 eV below the conduction-band bottom its energy is below zero, so it would form until it had pushed the Fermi level back.", "At a charge of +2, where it isn't stable, the last carriers may be the band's own, which only so small a cell holds near the defect. The level (+1/0) lies inside r²SCAN's own valence band, and would leave the gap if it moved with that edge to HSE06's. Only the nearest neighbours are listed, so longer bonds may be left out. HSE06 often makes so wide a gap too narrow, by a few tenths of an eV or, in the widest, by over 2 eV, so levels may lie further from one edge or both than is given, and one just inside the true gap may be missed. The edges' error also passes into the formation energies of charged states, and of those with a shallow or localised carrier."]}, "run_times": {"this_property": ["Our DFT code, r²SCAN single point (8 atoms, 75 k-points): 9 s on 4 vCPUs (AMD EPYC).", "Our DFT code, HSE06 single point with band energies (8 atoms, 75 k-points, bands at 5 k-points): 46 s on 16 vCPUs (AMD EPYC).", "Our DFT code, r²SCAN single point with band energies (8 atoms, 128 k-points, bands at 4 k-points): 9 s on 4 vCPUs (AMD EPYC).", "Our DFT code, r²SCAN DFPT Γ-point phonons, permittivity and Born charges with their ground state (8 atoms, 128 k-points, further k-points of its own for the field's response): 21 s on 16 vCPUs (AMD EPYC).", "pydefect, finite-size charge corrections, 37 runs: 2 to 3 s each on 4 vCPUs (AMD EPYC), summing to 82 s.", "Its runs, timed or not, include those on the perfect crystal, and any on an element, but not those behind its hull of competing phases."]}}